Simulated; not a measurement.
{"formula": "Co2Pd4As3", "space_group": "Amm2", "property": "magnetic ground state among collinear orders", "method": {"name": "r²SCAN", "program": "dft", "known_error": "On metals of V to Ni other than oxides and halides in our tests, it told rightly whether a magnet has a net moment or is an antiferromagnet in 82 of 96, made strong magnets' net moments 14% too large on average, and gave moments to 13 of 22 that have no magnetic order. Its competing phases and elements may have used any of our builds. Put on one zero, their energies agreed within 0.13 meV per atom in nine of ten, but about one magnetic run in fifty ended in another state."}, "notes": ["r²SCAN puts the magnetic metals Cr, Fe and Co too low in energy beside many of their compounds, so one that has been made can seem unstable, most of all where that element is among its competing phases."], "values": {"magnetic_order": "none", "kind_of_order_is_decided_in_this_method": true, "net_moment_μB_per_formula_unit": 0.0}, "structure": {"cell": {"a": 3.687, "b": 10.706, "c": 6.424}, "sites": [["Co", "4d", 0, 0.1291, 0], ["Pd", "2a", 0, 0, 0.3891], ["Pd", "2b", 0.5, 0, 0.7251], ["Pd", "4e", 0.5, 0.1994, 0.3347], ["As", "2b", 0.5, 0, 0.1056], ["As", "4d", 0, 0.1751, 0.6469]], "relaxed_in": "r²SCAN", "starting_structure": "a calculated one, made by putting other elements into a structure from the Materials Project or the Crystallography Open Database and relaxing it with the learned potential PET-OMat"}, "ground_state": {"method": "r²SCAN", "program": "dft", "energy_above_hull_meV_per_atom": 49}, "notes_on_the_results": {"notes": ["No lower state came from starting with parallel or opposed spins."]}}